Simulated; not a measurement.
{"formula": "Y2CF", "space_group": "P2/m", "property": "Bader charges", "method": {"name": "r²SCAN, with Bader's analysis of the density", "program": "our DFT code", "known_error": "In our tests on over 100 crystals, our DFT code's and VASP's mean charges of an element differed by 0.01 e in the median, and by about 0.3 e at most, in perchlorates, where our DFT code's match a calculation with all the electrons."}, "notes": ["Sites are numbered by element in the order of the structure's list, and are given only where an element's atoms differ by 0.05 e or more.", "A Bader charge is not an oxidation state: in a salt it's usually smaller, and in an alloy it also counts how the atoms share the space.", "Our own script averages the atoms' charges, and gives any maximum of the density on a bond between two like atoms of a non-metal or metalloid to those atoms.", "Electrons between the atoms, as in an electride, count as an atom's unless the density has a maximum there.", "The remaining notes are on the crystal's structure and ground state.", "r²SCAN can give a metal moments that are too large, or that the real one lacks, and can choose the wrong order."], "caution": "The crystal's structure or ground state is in some doubt; see the notes after the results.", "structure": {"cell": {"a": 6.228, "b": 3.642, "c": 6.375, "beta": 89.26}, "sites": [["Y", "2m", 0.2204, 0, 0.333], ["Y", "2n", 0.2105, 0.5, 0.8316], ["C", "1a", 0, 0, 0], ["C", "1f", 0, 0.5, 0.5], ["F", "2m", 0.3984, 0, 0.6682]], "relaxed_in": "r²SCAN", "starting_structure": "a calculated one from the Alexandria database"}, "values": {"mean_charges_e": {"Y": 1.63, "C": -2.35, "F": -0.91}, "charges_of_unlike_sites_e": {"Y1": 1.7, "Y2": 1.56, "C1": -2.41, "C2": -2.3}, "mean_basin_volumes_Å3": {"Y": 18.7, "C": 21.2, "F": 13.7}}, "ground_state": {"method": "r²SCAN", "program": "our DFT code", "energy_above_hull_meV_per_atom": 56, "magnetic_order": "antiferromagnetic"}, "notes_on_the_results": {"notes": ["The remaining notes are on the crystal's structure and ground state.", "The ground state's bands, in r²SCAN, touch or overlap only slightly, and that functional can close a real gap."]}, "run_times": {"this_property": ["Our DFT code, r²SCAN single point with Bader charges (16 atoms, 288 k-points, spin-polarised): 50 s on 16 vCPUs (Intel Xeon)."]}}